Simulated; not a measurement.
{"compound": "Ru(cod)(C6H4F2)", "formula": "C14H16F2Ru", "g_per_mol": 323.3, "ligands_with_charges_guessed_from_their_bond_lengths": {"cod": "C1CC=CCCC=C1, bound by 4 C", "C6H4F2": "Fc1ccc(F)cc1, bound by 6 C"}, "crystal": "The start is a measured structure (at 103 K, Renfrew et al., 2009, doi:10.1021/om900345n; COD 4069668). As it's used here, it's in P2_12_12_1 and is made of molecules, with 4 C14H16F2Ru in a primitive cell.", "method": "Plane-wave PAW DFT in VASP 6.6.1, at 520 eV, without spin–orbit coupling. rev-vdW-DF2 relaxed the crystal, with its cell and in its starting symmetry unless a mode at Γ proved clearly unstable, and the free molecule. r²SCAN-D4, r²SCAN+rVV10 and, in all but the dearest crystals, PBE0-D4 are single points on those structures. The compound is taken to stay this crystal and to evaporate whole: melting, other crystal forms, the loss of a ligand and decomposition weren't calculated, so a value doesn't show that it can be sublimed. Each molecule is in a cube that keeps it over 9 Å from its images, with a dipole correction. The crystal's k-mesh is 3×2×1 for its energies, in a primitive cell of 6.4×7.6×23.9 Å, and repeats over at least 10.5 Å for its relaxation. PBE0's exact exchange is cut off at 7 Å in both phases. No larger or smaller molecule was tried in the vapour. Its vibrations weren't calculated, so it has no vapour pressure, and the crystal's stability is untested.", "known_errors": ["In a check against measurements, rev-vdW-DF2 met our marks for enthalpies and temperatures, but missed our mark for changes between like compounds. They're mostly halides, carbonyls, cyclopentadienyls and β-diketonates, with no amide or alkoxide. Some vibrations, single points and gases' shapes were redone after its first scores.", "On 69 measured crystals the enthalpy's mean error was 13% in rev-vdW-DF2, 13% in r²SCAN-D4, 19% in r²SCAN+rVV10 and 11% in PBE0-D4, with biases of +8%, +3%, +17% and +3%. Part of that is the measurements', as two of one compound differ by 13% on average, in the 39 that have several. In rev-vdW-DF2 the change between 92 like pairs was off by 14 kJ/mol (81% of its mean size), with the right sign in 40 of the 53 changes of 10 kJ/mol or more.", "On 29, the kelvins at which a measured pressure is reached were off by 8%, 12%, 8% and 12%, in that order of methods, and the pressures by a mean 1.0, 1.6, 1.0 and 1.7 powers of ten. For the 16 metal-organics, hypothetical packings included, log10 of the calculated pressure over the measured one averaged +1.2, +1.9, +0.1 and +2.4, and 9 M(acac)3's entropies of sublimation were 12 to 20% too high, which r²SCAN+rVV10's high enthalpies offset.", "Hypothetical packings were off by 24% in 25 enthalpies and 15% in 6 temperatures, in rev-vdW-DF2. The worst temperature, ZrBr4's, was off by -44%.", "A second DFT program, our DFT code, repeated 44 early crystals' static energies on the same structures. It differed by a mean 1.5% in r²SCAN+rVV10, but was always lower in rev-vdW-DF2: by 4 to 7% for compounds with carbon, and by up to 18% for halides.", "In small crystals, 680 eV (six tested) or finer grids (five) moved the static energies by 0.6% at most. Another 3 Å on the least vacuum and the mesh's least repeat (eleven) moved them by up to 0.3%, or 2% in SbI3. A larger cell for the vibrations moved six crystals' entropies by up to 1.6%, and their lowest optical modes by up to 7%, but in 39 whose first cell had forces of over 0.04 eV/Å it moved the entropy by up to 6%, and in 17 of those a low mode by 10 to 58%. ", "For a random 30 early molecules of over 35 atoms, a longer search of the gas's shapes, from another seed, gained at most 0.6 kJ/mol (0.3% of the static energy). "], "spin": {"net_unpaired_electrons": "0", "about": "No other spin of the crystal's own molecule was calculated."}, "sublimation": [{"change": "Ru(cod)(C6H4F2), crystal → Ru(cod)(C6H4F2), gas", "static_energy_kJ_per_mol": {"rev-vdW-DF2": 105.0, "r²SCAN-D4": 95.6, "r²SCAN+rVV10": 113.9, "PBE0-D4": 90.1, "range": "23.8 kJ/mol, 24% of their mean size"}, "enthalpy_at_298_K_kJ_per_mol_guessed_as_2RT_less": {"rev-vdW-DF2": 100.0, "r²SCAN-D4": 90.7, "r²SCAN+rVV10": 109.0, "PBE0-D4": 85.2, "range": "23.8 kJ/mol, 25% of their mean size"}}], "parts_of_the_first_static_energy_kJ_per_mol": {"parting_the_rigid_molecules_in_rev-vdW-DF2": 106.3, "their_relaxing_in_the_gas_in_rev-vdW-DF2": -1.3, "the_D4_term_of_r²SCAN-D4": 60.9, "the_D4_term_of_PBE0-D4": 98.2}, "in_rev-vdW-DF2": {"mean_bonds_Å": {"measured": {"Ru–C": 2.21}, "relaxed_crystal": {"Ru–C": 2.208}, "gas": {"Ru–C": 2.205}}, "crystal": {"density_g_per_cm3": 1.852, "short_contacts_between_molecules_Å": {"C···H": 2.59, "F···H": 2.34, "H···H": 2.1}, "space_group": "P2_12_12_1", "hall_symbol": "P 2ac 2ab", "cell_Å_and_degrees": [6.351, 7.643, 23.888, 90.0, 90.0, 90.0], "fractional_sites": "Ru 0.7996 0.6401 0.1402; F 0.6961 0.6225 0.2750; F 0.1113 0.9717 0.1066; C 0.8618 0.3296 0.0564; C 0.4522 0.3649 0.1257; C 0.8610 0.4963 0.0203; C 0.4213 0.4826 0.0741; C 0.8605 0.3713 0.1190; C 0.6702 0.3840 0.1510; C 0.7646 0.6514 0.0507; C 0.5611 0.6451 0.0763; C 0.9988 0.6494 0.2165; C 0.6849 0.8394 0.2030; C 0.1120 0.7412 0.1736; C 0.7940 0.9244 0.1578; C 0.7957 0.7082 0.2320; C 0.0073 0.8810 0.1474; H 0.7257 0.2453 0.0460; H 0.0028 0.2509 0.0469; H 0.3366 0.4024 0.1581; H 0.4164 0.2260 0.1157; H 0.7785 0.4738 0.9801; H 0.0242 0.5311 0.0092; H 0.4519 0.4095 0.0351; H 0.2554 0.5241 0.0721; H 0.9998 0.3248 0.1418; H 0.6802 0.3431 0.1952; H 0.8175 0.7794 0.0349; H 0.4751 0.7697 0.0783; H 0.0700 0.5396 0.2388; H 0.5283 0.8809 0.2162; H 0.2752 0.7095 0.1633; H 0.7189 0.0282 0.1335"}, "gas": {"Ru(cod)(C6H4F2)": {"search": "The learned potential OrbMol-v2 relaxed 16 shaken starts, with any groups turned, and no other isomer tried. DFT relaxed the shape that it has in the crystal's start, and the potential's lowest. The first ended lower, by 4.3 kJ/mol. One ring was then turned halfway to its next atom and it was relaxed again, which gained under 0.3 kJ/mol, if anything.", "ligand_atoms_at_bonding_distance": "Ru has 10 C", "dipole_D": 0.87, "structure_Å": "Ru 0.063 0.004 -0.001; F 2.049 -2.337 1.220; F 1.730 2.555 -1.276; C -2.668 -0.325 -1.474; C -2.241 -1.457 1.395; C -2.434 1.187 -1.327; C -2.644 0.018 1.553; C -1.434 -1.123 -1.057; C -1.256 -1.660 0.258; C -1.446 1.504 -0.218; C -1.522 0.952 1.101; C 1.815 -1.088 -0.795; C 1.818 0.030 1.420; C 1.767 0.178 -1.473; C 1.700 1.291 0.744; C 1.932 -1.118 0.615; C 1.772 1.332 -0.670; H -3.539 -0.650 -0.882; H -2.916 -0.562 -2.522; H -1.750 -1.795 2.323; H -3.132 -2.106 1.266; H -3.390 1.729 -1.170; H -2.012 1.578 -2.268; H -3.563 0.240 0.986; H -2.886 0.226 2.607; H -0.960 -1.684 -1.873; H -0.682 -2.594 0.333; H -0.985 2.498 -0.308; H -1.092 1.565 1.903; H 1.817 -2.027 -1.352; H 1.878 -0.040 2.506; H 1.786 0.252 -2.560; H 1.611 2.225 1.302"}}}, "run_times": ["r²SCAN single point on a molecule, to choose its spin, in VASP (33 atoms): 66 s on 16 vCPUs (AMD EPYC).", "rev-vdW-DF2 relaxation of a crystal and its cell in VASP (132 atoms): 958 s on 16 vCPUs (AMD EPYC).", "single points on a crystal, up to r²SCAN+rVV10, in VASP (132 atoms): 417 s on 16 vCPUs (AMD EPYC).", "single points on a crystal, up to PBE0, in VASP (132 atoms): 5,376 s on 16 vCPUs (AMD EPYC).", "rev-vdW-DF2 single point on a molecule in its crystal's shape, in VASP (33 atoms): 79 s on 16 vCPUs (Intel Xeon).", "a search of a molecule's shapes, with the learned potential OrbMol-v2 (33 atoms): 61 s on 8 vCPUs (AMD EPYC).", "rev-vdW-DF2 relaxation of a molecule in VASP, 3 runs (33 atoms): 705 to 1,196 s each on 16 vCPUs (AMD EPYC, Intel Xeon).", "single points on a molecule, up to r²SCAN+rVV10, in VASP (33 atoms): 392 s on 16 vCPUs (AMD EPYC).", "single points on a molecule, up to PBE0, in VASP (33 atoms): 173 s on 16 vCPUs (AMD EPYC)."]}